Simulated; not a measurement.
{"material": "amorphous SiO₂/largely crystalline HfO₂ with an oxide layer of 75% Zr and 25% Ge", "family": "dipole layers between amorphous silica and largely crystalline hafnia", "design": {"dopant": "Zr", "codopant": "Ge", "share": 25}, "added_cations_1e14_per_cm2": {"Ge": 1.81, "Zr": 5.44}, "method": "Learned potentials made this structure. NEP89 quenched the two films, and PET-MAD relaxed them, and then, with every mass set to 25 u, melted the middle of the stack at 5000 K, held it at 3200 K for 4.5 ps, cooled it to 1400 K in 9 ps and then to 100 K, and relaxed it. r²SCAN at 500 eV (PAW, Γ point, dipole correction) then relaxed it for up to 12 steps, towards 0.12 eV/Å. Atoms tagged 0 stayed where the potentials put them, and those tagged 2 moved as one body. The undoped stacks' and crystalline oxides' values were calculated beforehand in the DFT code, with the same PAW files. A threshold shift is the vacuum step of a blank, which is the same stack with a layer of HfO₂, less this stack's.", "check_against_measurements": "This method missed its check: for six elements, differences between mean shifts were 0.32 V off, where 0.25 was allowed and predicting no change gives 0.44. That supports a large change's direction, and not its size. The other quantities are unchecked. No measured shift was compared for Ge. No measured shift was compared for Zr.", "limits": "There is no silicon channel, gate metal or fixed charge, and the layer was put at the interface by hand. The potentials have no explicit long-range electrostatics. PET-MAD's energies favour large dipoles more than r²SCAN's do, so it probably exaggerates differences between layers. The slab's free faces can set its gap. The melt's height is fixed by an assumed volume for each oxide, which the added thickness mostly repeats.", "note": "This is one small glass. Its step scatters from glass to glass by 0.6 to 1.2 V, depending on the layer, so only the mean of many is a prediction. A state's shares are as the DFT code divides it among the atoms, and another division would give other shares.", "zero_of_the_shifts": "The blank only adds HfO₂ to HfO₂, which should shift nothing, yet its vacuum step lies 0.26 ± 0.05 V from that of the stack with no layer, for an unknown cause. So the zero of these shifts is unsure by about that much, and those from the blank were mostly more negative than the measured ones. This layer's mean shift is negative from the blank and positive from the stack with no layer, so the calculation doesn't show which way it moves a threshold.", "threshold_shift_of_all_cells_V": {"mean": -0.097, "standard_error": 0.07, "cells": 127, "mean_from_the_stack_with_no_layer": 0.168}, "r2SCAN": {"vacuum_step_hafnia_less_silica_eV": -1.31, "slab_gap_eV": 4.008, "highest_filled_state_shares": {"O": 0.94, "Si": 0.01, "Hf": 0.03, "Zr": 0.02, "Ge": 0.0}, "lowest_empty_state_shares": {"O": 0.34, "Si": 0.03, "Hf": 0.01, "Zr": 0.56, "Ge": 0.06}, "threshold_shift_V": 0.294, "largest_force_left_eV_per_angstrom": 0.076, "dopants": {"Ge": {"effective_coordination_number": 3.91, "oxygen_bond_angstrom": 1.761, "share_of_its_oxygens_on_Si": 0.62, "share_of_its_oxygens_on_Hf": 0.25}, "Zr": {"effective_coordination_number": 5.0, "oxygen_bond_angstrom": 2.073, "share_of_its_oxygens_on_Si": 0.37, "share_of_its_oxygens_on_Hf": 0.59}}, "Si_O_Si_bridges": 39, "oxygens_on_one_Si": 18, "O_O_bonds": 0}, "structure_from_the_learned_potentials": {"cell_angstrom": [10.5, 10.5, 29.0], "elements": "O Si O O O Si Si Si Si O O Si O O O O Si O O O O O O Si O Si O O O O O Si O O O O Si O O Si O O Si O Si Si O O O Si Si Si Si O Si Si O Si O O O Si Si O O O O O O O O O O Hf O O O Hf Hf Hf O O O Hf O O O O Hf Hf Hf Hf O Hf Hf O O O O O Hf Hf O O O Hf Hf Hf O O O O O O O Hf O O O O O O O Hf O O Hf Hf Hf O O Hf O O O O Hf O O O O O O Hf O O O Zr O Zr O O O O Ge O Zr O O Ge O O O Zr Zr O Zr O", "tags": "100111011111110000011000110101110111101010111000010100011101000001110001222211122121211111112122112221212221222211121112211212122111221122112212111111111111111111111111", "positions_angstrom": [[4.623, 9.628, 11.862], [4.524, 10.298, 5.742], [1.972, 4.996, 6.288], [3.384, 0.06, 9.771], [1.637, 3.654, 10.612], [4.805, 7.936, 14.987], [3.104, 3.962, 6.859], [10.492, 6.547, 13.231], [5.93, 9.588, 10.908], [1.523, 8.41, 10.229], [6.743, 3.548, 15.342], [1.0, 8.902, 11.698], [3.675, 1.63, 11.914], [7.43, 3.001, 10.22], [4.598, 0.019, 7.38], [3.506, 0.895, 5.079], [0.924, 6.164, 6.754], [7.426, 4.479, 6.136], [9.435, 8.549, 8.452], [0.456, 5.117, 12.627], [6.455, 0.607, 10.847], [1.912, 10.171, 6.684], [0.801, 6.593, 8.323], [9.848, 1.529, 6.087], [1.07, 7.615, 12.682], [8.165, 4.262, 15.475], [3.828, 8.836, 5.518], [8.684, 1.511, 11.962], [4.62, 3.964, 6.191], [0.629, 2.533, 13.055], [4.232, 3.951, 10.754], [1.234, 6.878, 9.828], [3.237, 8.404, 8.037], [4.348, 9.488, 14.93], [8.167, 5.86, 15.862], [2.78, 3.928, 12.922], [3.4, 0.132, 11.411], [7.57, 10.186, 7.336], [7.038, 1.616, 18.237], [2.565, 8.672, 6.562], [9.946, 9.358, 11.608], [9.697, 3.078, 6.493], [5.246, 3.216, 14.84], [7.099, 8.49, 11.421], [4.039, 3.183, 12.192], [2.15, 1.126, 5.962], [9.974, 0.565, 7.4], [9.91, 5.659, 6.37], [6.497, 2.114, 6.723], [2.931, 4.49, 9.926], [7.138, 0.727, 6.152], [7.842, 1.463, 10.619], [8.919, 4.444, 6.841], [8.658, 4.427, 8.46], [4.135, 9.626, 8.665], [7.342, 4.394, 9.376], [5.471, 9.044, 9.44], [1.29, 3.78, 12.24], [6.092, 4.233, 8.338], [2.008, 10.128, 12.064], [2.488, 2.455, 6.858], [8.942, 10.105, 8.218], [6.124, 3.7, 6.794], [1.508, 7.546, 6.08], [8.492, 1.073, 5.307], [7.462, 5.893, 10.062], [8.63, 0.495, 9.554], [10.281, 6.55, 10.541], [3.309, 4.565, 8.324], [6.03, 0.002, 5.206], [0.724, 1.404, 5.23], [2.514, 6.018, 10.286], [3.58, 2.76, 22.103], [5.33, 3.877, 22.384], [0.083, 5.287, 21.902], [5.323, 5.248, 23.853], [1.9, 9.406, 20.199], [7.089, 0.279, 19.812], [7.07, 5.491, 19.764], [7.083, 1.294, 23.494], [7.08, 0.037, 21.912], [5.279, 1.426, 20.078], [1.829, 10.498, 23.866], [1.718, 2.632, 17.918], [7.077, 8.011, 22.095], [5.392, 9.392, 20.234], [0.085, 9.279, 18.397], [3.737, 9.14, 18.35], [0.11, 10.193, 16.238], [3.644, 0.148, 19.771], [0.109, 5.37, 19.795], [0.073, 2.937, 14.993], [3.568, 5.288, 21.902], [8.757, 2.82, 18.514], [8.833, 3.876, 22.387], [8.826, 5.25, 23.854], [4.392, 4.373, 15.574], [1.843, 4.182, 20.336], [8.835, 10.498, 23.864], [5.33, 10.498, 23.867], [5.327, 9.128, 22.394], [3.408, 5.355, 19.689], [3.577, 0.036, 21.91], [1.911, 9.343, 16.611], [0.082, 2.761, 22.105], [3.573, 6.539, 23.488], [1.83, 3.878, 22.391], [0.088, 0.304, 19.772], [0.082, 0.038, 21.906], [0.076, 8.012, 22.098], [5.334, 2.441, 23.914], [1.822, 7.691, 23.917], [8.772, 4.122, 20.195], [1.716, 6.673, 19.847], [3.882, 1.236, 17.902], [3.581, 1.291, 23.494], [5.246, 4.115, 20.213], [8.967, 6.634, 20.046], [5.136, 6.563, 19.656], [1.833, 2.44, 23.921], [5.328, 7.688, 23.916], [0.25, 6.494, 14.867], [3.442, 3.834, 18.23], [7.075, 6.541, 23.483], [8.871, 1.409, 20.043], [7.073, 5.287, 21.898], [5.573, 8.086, 18.386], [8.828, 9.129, 22.39], [0.082, 1.29, 23.494], [0.354, 9.692, 14.361], [9.128, 4.062, 14.201], [8.814, 8.126, 18.668], [7.084, 2.762, 22.1], [8.823, 7.691, 23.915], [7.17, 9.389, 18.331], [1.866, 1.382, 19.556], [1.826, 9.129, 22.391], [3.576, 8.012, 22.104], [5.372, 7.692, 16.479], [1.674, 1.433, 16.129], [1.827, 5.249, 23.864], [8.831, 2.441, 23.921], [8.832, 9.406, 20.271], [0.076, 6.543, 23.488], [9.596, 1.205, 15.113], [9.062, 3.431, 16.555], [1.45, 4.042, 16.063], [3.462, 0.331, 16.094], [0.184, 3.802, 18.502], [5.345, 2.796, 18.604], [2.991, 6.456, 17.732], [5.271, 3.321, 13.207], [4.635, 1.802, 15.314], [3.533, 6.944, 14.748], [7.487, 8.117, 13.226], [10.365, 6.629, 17.792], [1.914, 8.185, 18.413], [9.192, 8.493, 16.426], [7.94, 9.658, 13.792], [9.612, 6.804, 16.171], [6.999, 4.091, 18.326], [7.248, 6.871, 18.301], [6.017, 7.523, 13.895], [8.674, 7.498, 10.157], [9.532, 0.229, 13.255], [8.879, 7.003, 12.898], [2.903, 5.504, 15.965], [10.296, 1.311, 17.905]]}, "structure_after_r2SCAN": {"cell_angstrom": [10.5, 10.5, 29.0], "elements": "O Si O O O Si Si Si Si O O Si O O O O Si O O O O O O Si O Si O O O O O Si O O O O Si O O Si O O Si O Si Si O O O Si Si Si Si O Si Si O Si O O O Si Si O O O O O O O O O O Hf O O O Hf Hf Hf O O O Hf O O O O Hf Hf Hf Hf O Hf Hf O O O O O Hf Hf O O O Hf Hf Hf O O O O O O O Hf O O O O O O O Hf O O Hf Hf Hf O O Hf O O O O Hf O O O O O O Hf O O O Zr O Zr O O O O Ge O Zr O O Ge O O O Zr Zr O Zr O", "tags": "100111011111110000011000110101110111101010111000010100011101000001110001222211122121211111112122112221212221222211121112211212122111221122112212111111111111111111111111", "positions_angstrom": [[4.614, 9.64, 11.84], [4.524, 10.298, 5.742], [1.972, 4.996, 6.288], [3.377, 0.068, 9.75], [1.693, 3.679, 10.562], [4.8, 7.803, 14.886], [3.104, 3.962, 6.859], [10.482, 6.542, 13.138], [5.917, 9.588, 10.883], [1.511, 8.433, 10.202], [6.928, 3.284, 15.183], [0.987, 8.926, 11.671], [3.664, 1.651, 11.862], [7.428, 2.998, 10.21], [4.598, 0.019, 7.38], [3.506, 0.895, 5.079], [0.924, 6.164, 6.754], [7.426, 4.479, 6.136], [9.435, 8.549, 8.452], [0.497, 5.129, 12.547], [6.448, 0.602, 10.816], [1.912, 10.171, 6.684], [0.801, 6.593, 8.323], [9.848, 1.529, 6.087], [1.066, 7.628, 12.636], [8.232, 4.203, 15.313], [3.828, 8.836, 5.518], [8.657, 1.507, 11.956], [4.62, 3.964, 6.191], [0.708, 2.543, 12.961], [4.284, 3.987, 10.746], [1.254, 6.893, 9.818], [3.237, 8.404, 8.037], [4.193, 9.302, 14.764], [8.104, 5.802, 15.678], [2.826, 3.958, 12.887], [3.393, 0.145, 11.388], [7.57, 10.186, 7.336], [7.08, 1.716, 18.08], [2.565, 8.672, 6.562], [9.924, 9.359, 11.567], [9.697, 3.078, 6.493], [5.394, 2.963, 14.795], [7.082, 8.486, 11.375], [4.069, 3.188, 12.163], [2.15, 1.126, 5.962], [9.974, 0.565, 7.4], [9.91, 5.659, 6.37], [6.497, 2.114, 6.723], [2.98, 4.529, 9.919], [7.138, 0.727, 6.152], [7.832, 1.463, 10.599], [8.919, 4.444, 6.841], [8.658, 4.427, 8.46], [4.135, 9.626, 8.665], [7.341, 4.395, 9.377], [5.463, 9.034, 9.422], [1.346, 3.809, 12.18], [6.092, 4.233, 8.338], [1.998, 10.145, 12.032], [2.488, 2.455, 6.858], [8.942, 10.105, 8.218], [6.124, 3.7, 6.794], [1.508, 7.546, 6.08], [8.492, 1.073, 5.307], [7.457, 5.887, 10.068], [8.633, 0.498, 9.548], [10.3, 6.548, 10.523], [3.309, 4.565, 8.324], [6.03, 0.002, 5.206], [0.724, 1.404, 5.23], [2.554, 6.057, 10.275], [3.632, 2.863, 21.945], [5.382, 3.979, 22.226], [0.135, 5.389, 21.744], [5.375, 5.35, 23.695], [2.04, 9.462, 20.008], [7.123, 0.378, 19.646], [7.117, 5.58, 19.613], [7.134, 1.396, 23.336], [7.132, 0.14, 21.754], [5.332, 1.547, 19.882], [1.88, 10.6, 23.708], [1.792, 2.588, 17.764], [7.129, 8.113, 21.937], [5.386, 9.495, 20.061], [0.14, 9.304, 18.262], [3.846, 9.446, 17.999], [0.14, 10.168, 16.115], [3.694, 0.32, 19.616], [0.15, 5.423, 19.63], [0.153, 2.897, 14.867], [3.62, 5.39, 21.745], [8.82, 2.91, 18.372], [8.885, 3.978, 22.229], [8.878, 5.353, 23.696], [4.63, 4.041, 15.745], [1.912, 4.304, 20.203], [8.887, 10.6, 23.706], [5.382, 10.601, 23.709], [5.379, 9.231, 22.236], [3.448, 5.502, 19.582], [3.629, 0.139, 21.752], [1.899, 9.229, 16.428], [0.134, 2.863, 21.947], [3.625, 6.641, 23.33], [1.882, 3.98, 22.233], [0.11, 0.359, 19.623], [0.133, 0.141, 21.748], [0.128, 8.115, 21.94], [5.386, 2.543, 23.756], [1.874, 7.794, 23.76], [8.81, 4.205, 20.037], [1.711, 6.768, 19.659], [3.791, 1.508, 17.786], [3.633, 1.394, 23.336], [5.296, 4.208, 20.025], [8.991, 6.711, 19.927], [5.212, 6.687, 19.58], [1.884, 2.543, 23.763], [5.38, 7.791, 23.758], [0.157, 6.478, 14.762], [3.428, 4.07, 18.061], [7.127, 6.644, 23.325], [8.919, 1.488, 19.875], [7.124, 5.389, 21.74], [5.612, 8.166, 18.25], [8.88, 9.231, 22.232], [0.134, 1.392, 23.336], [0.284, 9.631, 14.251], [9.21, 4.012, 14.055], [8.855, 8.175, 18.54], [7.136, 2.864, 21.942], [8.875, 7.793, 23.757], [7.206, 9.466, 18.202], [1.877, 1.452, 19.498], [1.878, 9.231, 22.233], [3.627, 8.114, 21.946], [5.483, 7.749, 16.343], [1.747, 1.307, 15.998], [1.878, 5.351, 23.706], [8.883, 2.544, 23.763], [8.884, 9.496, 20.118], [0.128, 6.645, 23.33], [9.628, 1.2, 15.017], [9.191, 3.493, 16.427], [1.584, 3.952, 15.978], [3.526, 0.161, 16.056], [0.266, 3.795, 18.425], [5.396, 2.936, 18.392], [3.21, 6.636, 17.679], [5.297, 3.249, 13.19], [4.82, 1.515, 15.2], [3.659, 6.642, 14.795], [7.439, 8.028, 13.144], [10.306, 6.569, 17.662], [2.026, 8.282, 18.26], [9.182, 8.472, 16.328], [7.848, 9.557, 13.78], [9.536, 6.764, 16.064], [7.07, 4.197, 18.145], [7.276, 6.955, 18.153], [5.96, 7.395, 13.743], [8.688, 7.487, 10.144], [9.401, 0.157, 13.221], [8.862, 6.983, 12.749], [3.15, 5.264, 16.116], [10.384, 1.347, 17.757]]}, "run_times": ["melt and quench of 2 cells with the learned potential PET-MAD, 64 runs (168 atoms): 2,061 to 4,903 s each on 4 vCPUs (AMD EPYC, Intel Xeon).", "r²SCAN relaxation, 128 runs (168 atoms): 101 to 600 s each on 16 vCPUs (AMD EPYC, Intel Xeon).", "HSE06 single point, 4 runs (168 atoms): 434 to 776 s each on 16 vCPUs (AMD EPYC, Intel Xeon)."]}